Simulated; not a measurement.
{"material": "amorphous SiO₂/largely crystalline HfO₂ with an oxide layer of 75% Mo and 25% Gd", "family": "dipole layers between amorphous silica and largely crystalline hafnia", "design": {"dopant": "Mo", "codopant": "Gd", "share": 25}, "added_cations_1e14_per_cm2": {"Gd": 1.81, "Mo": 5.44}, "method": "Learned potentials made this structure. NEP89 quenched the two films, and PET-MAD relaxed them, and then, with every mass set to 25 u, melted the middle of the stack at 5000 K, held it at 3200 K for 4.5 ps, cooled it to 1400 K in 9 ps and then to 100 K, and relaxed it. r²SCAN in VASP at 420 eV (PAW, Γ point, dipole correction) then relaxed it for up to 12 steps, towards 0.12 eV/Å. Atoms tagged 0 stayed where the potentials put them, and those tagged 2 moved as one body. A threshold shift is the vacuum step of a blank, which is the same stack with a layer of HfO₂, less this stack's. The learned potential is poor for open 4f shells, so it melted Y in place of Gd, and only the DFT relaxation tells the two apart. There Gd is trivalent, with its 4f electrons held in the core, so their levels are left out of the gap. Our DFT code has no PAW file of Eu, Gd or Yb with 4f in the core, so VASP calculated these cells. The undoped ones are our DFT code's.", "check_against_measurements": "This method missed its check: for six elements, differences between mean shifts were 0.32 V off, where 0.25 was allowed and predicting no change gives 0.44. That supports a large change's direction, and not its size. The other quantities are unchecked. Measured with Gd alone, in other stacks: about −0.35 V from a cap of unknown dose, though +0.11 V without the gate's silicon overlayer (Caraveo-Frescas et al., Applied Physics Letters, 2012). No measured shift was compared for Mo.", "limits": "There is no silicon channel, gate metal or fixed charge, and the layer was put at the interface by hand. The potentials have no explicit long-range electrostatics. PET-MAD's energies favour large dipoles more than r²SCAN's do, so it probably exaggerates differences between layers. The slab's free faces can set its gap. The melt's height is fixed by an assumed volume for each oxide, which the added thickness mostly repeats.", "note": "This is one small glass. Its step scatters from glass to glass by 0.6 to 1.2 V, depending on the layer, so only the mean of many is a prediction. A state's shares are of its weight inside VASP's PAW spheres, and another division would give other shares.", "zero_of_the_shifts": "The blank only adds HfO₂ to HfO₂, which should shift nothing, yet its vacuum step lies 0.26 ± 0.05 V from that of the stack with no layer, for an unknown cause. So the zero of these shifts is unsure by about that much, and those from the blank were mostly more negative than the measured ones.", "threshold_shift_of_all_cells_V": {"mean": -0.372, "standard_error": 0.076, "cells": 127, "mean_from_the_stack_with_no_layer": -0.111}, "r2SCAN": {"vacuum_step_hafnia_less_silica_eV": 0.685, "slab_gap_eV": 0.556, "highest_filled_state_shares": {"O": 0.92, "Si": 0.0, "Hf": 0.08, "Mo": 0.0, "Gd": 0.0}, "lowest_empty_state_shares": {"O": 0.27, "Si": 0.01, "Hf": 0.0, "Mo": 0.72, "Gd": 0.0}, "threshold_shift_V": -2.609, "largest_force_left_eV_per_angstrom": 0.508, "dopants": {"Gd": {"effective_coordination_number": 5.57, "oxygen_bond_angstrom": 2.292, "share_of_its_oxygens_on_Si": 0.6, "share_of_its_oxygens_on_Hf": 0.2}, "Mo": {"effective_coordination_number": 3.79, "oxygen_bond_angstrom": 1.771, "share_of_its_oxygens_on_Si": 0.3, "share_of_its_oxygens_on_Hf": 0.3}}, "Si_O_Si_bridges": 41, "oxygens_on_one_Si": 14, "O_O_bonds": 0}, "structure_from_the_learned_potentials": {"cell_angstrom": [10.5, 10.5, 30.0], "elements": "O O O O O Si O Si O O O O Si O Si O Si O Si O O O O Si O Si Si Si O Si O O O Si O Si Si O Si Si O O Si O O Si O Si O O O O O O O Si Si O O O O Si O O O O O O Si O O Si O O O O Hf O Hf Hf Hf Hf O O O O O O O Hf O O O O O O Hf O Hf Hf O O O O O O Hf O O O O Hf O Hf O O O Hf O Hf O O O O Hf O O O O O Hf Hf Hf O O Hf Hf O O Hf O Hf Hf Hf O Mo O Mo O O O O O Mo O O Mo O Gd Mo O O O O O O O O Mo Gd O O O", "tags": "11101000101010011001111111101001000111111101001000110011101000000100001011211122222121222121112122121111212211212121222222112212221211111211211211111111111111111111111111111", "positions_angstrom": [[4.276, 1.898, 13.787], [2.202, 7.92, 9.896], [3.884, 8.22, 12.947], [7.817, 4.798, 7.872], [0.086, 4.42, 11.913], [1.522, 1.25, 6.121], [5.402, 3.393, 7.615], [4.64, 0.647, 6.252], [7.276, 1.495, 9.977], [2.52, 8.545, 5.301], [4.293, 4.369, 9.675], [1.077, 5.396, 6.602], [4.626, 0.17, 9.309], [9.558, 6.74, 7.833], [8.636, 4.002, 6.716], [9.844, 0.974, 9.49], [2.394, 8.481, 13.715], [3.071, 0.876, 6.007], [10.462, 2.067, 8.474], [5.506, 9.249, 9.488], [1.422, 7.858, 12.583], [7.507, 6.985, 9.275], [2.695, 1.934, 17.576], [9.656, 5.697, 11.505], [0.911, 1.74, 11.58], [1.037, 8.101, 11.034], [5.457, 2.96, 13.494], [1.106, 8.886, 6.018], [8.677, 6.271, 12.672], [4.436, 5.568, 5.62], [0.708, 10.421, 5.558], [0.619, 3.201, 9.525], [4.964, 9.688, 5.618], [10.241, 6.297, 6.414], [1.336, 2.779, 5.515], [6.626, 9.795, 14.298], [4.477, 6.7, 12.832], [9.108, 0.837, 12.012], [3.904, 4.507, 11.226], [10.396, 0.618, 10.988], [2.251, 7.651, 15.1], [8.919, 5.09, 10.184], [2.011, 4.146, 6.148], [0.487, 9.633, 10.964], [1.316, 8.785, 7.645], [4.153, 4.334, 8.1], [2.504, 3.76, 11.419], [5.995, 3.208, 6.091], [0.04, 7.7, 5.636], [4.352, 5.691, 7.241], [10.412, 6.969, 10.814], [3.214, 4.376, 16.16], [7.597, 3.036, 5.985], [9.241, 5.176, 5.746], [3.072, 10.197, 9.217], [0.997, 3.312, 11.096], [7.496, 6.876, 13.645], [9.753, 3.099, 7.457], [6.084, 6.674, 12.862], [5.626, 4.54, 5.226], [3.855, 8.33, 7.54], [4.02, 8.399, 5.91], [4.667, 7.1, 5.174], [5.421, 1.825, 5.486], [1.115, 1.322, 7.666], [8.001, 9.495, 10.673], [2.792, 3.655, 7.501], [5.012, 0.698, 7.836], [2.661, 8.774, 8.562], [3.067, 4.83, 5.106], [3.896, 6.11, 11.45], [8.626, 5.834, 8.802], [5.419, 1.266, 17.014], [9.285, 0.314, 21.172], [2.297, 1.995, 24.893], [2.25, 6.721, 17.294], [2.373, 6.714, 19.506], [5.774, 8.208, 21.098], [7.546, 8.392, 24.466], [2.295, 5.806, 23.371], [0.546, 8.394, 24.468], [0.546, 3.142, 24.468], [7.546, 6.919, 23.078], [2.181, 8.288, 20.816], [0.545, 9.644, 22.884], [9.422, 5.669, 21.195], [0.547, 1.671, 23.078], [5.797, 7.248, 24.892], [0.547, 4.394, 22.885], [3.951, 4.187, 20.792], [9.294, 9.686, 24.839], [3.762, 5.856, 14.004], [0.679, 0.565, 19.342], [2.124, 9.786, 16.802], [9.295, 1.995, 24.892], [5.593, 5.433, 21.203], [4.047, 8.392, 24.469], [7.545, 1.67, 23.078], [7.078, 2.065, 16.159], [5.795, 5.806, 23.37], [5.825, 0.246, 21.122], [7.56, 7.491, 19.552], [2.34, 5.578, 21.258], [7.518, 2.258, 18.185], [2.296, 7.246, 24.894], [4.643, 2.562, 19.852], [5.795, 0.557, 23.368], [9.296, 7.246, 24.893], [7.534, 8.439, 14.086], [0.621, 8.166, 18.68], [4.044, 4.392, 22.887], [0.39, 4.228, 20.795], [7.545, 9.643, 22.882], [9.23, 1.397, 19.258], [4.044, 9.642, 22.885], [6.976, 8.176, 16.932], [2.293, 9.687, 24.842], [2.295, 0.557, 23.369], [0.546, 6.92, 23.079], [9.296, 0.558, 23.367], [5.796, 1.996, 24.893], [5.795, 4.438, 24.844], [9.536, 8.374, 20.812], [9.517, 2.921, 20.434], [7.546, 3.142, 24.468], [4.046, 1.67, 23.079], [6.392, 10.157, 12.614], [4.045, 6.919, 23.082], [7.544, 4.393, 22.885], [2.293, 4.437, 24.845], [7.554, 9.26, 20.818], [9.296, 5.807, 23.369], [5.664, 6.666, 19.675], [5.079, 9.835, 14.706], [7.445, 0.476, 15.008], [4.085, 9.355, 20.775], [2.576, 1.497, 19.396], [9.295, 4.436, 24.842], [2.377, 10.065, 13.857], [9.487, 6.826, 19.57], [5.796, 9.688, 24.841], [0.63, 9.65, 20.79], [5.855, 1.175, 19.04], [4.046, 3.142, 24.469], [9.622, 0.613, 17.117], [1.186, 8.337, 16.882], [2.127, 3.125, 20.515], [7.263, 8.791, 9.259], [7.916, 9.498, 7.882], [4.08, 0.068, 19.15], [8.962, 2.876, 15.636], [6.542, 5.568, 18.062], [4.101, 7.884, 19.256], [7.422, 6.55, 16.853], [7.541, 6.035, 15.042], [6.741, 2.291, 12.603], [10.355, 2.08, 16.455], [1.219, 1.825, 15.368], [4.161, 0.056, 12.67], [7.344, 0.948, 11.562], [0.633, 5.578, 19.288], [4.983, 6.525, 16.314], [6.122, 3.352, 14.897], [7.585, 10.489, 19.24], [0.052, 2.907, 17.999], [4.969, 3.98, 12.325], [10.325, 8.449, 15.899], [3.92, 5.387, 19.202], [3.419, 6.021, 15.871], [3.393, 0.981, 15.859], [2.409, 0.29, 21.259], [9.073, 6.43, 17.505], [4.832, 0.918, 10.704]]}, "structure_after_r2SCAN": {"cell_angstrom": [10.5, 10.5, 30.0], "elements": "O O O O O Si O Si O O O O Si O Si O Si O Si O O O O Si O Si Si Si O Si O O O Si O Si Si O Si Si O O Si O O Si O Si O O O O O O O Si Si O O O O Si O O O O O O Si O O Si O O O O Hf O Hf Hf Hf Hf O O O O O O O Hf O O O O O O Hf O Hf Hf O O O O O O Hf O O O O Hf O Hf O O O Hf O Hf O O O O Hf O O O O O Hf Hf Hf O O Hf Hf O O Hf O Hf Hf Hf O Mo O Mo O O O O O Mo O O Mo O Gd Mo O O O O O O O O Mo Gd O O O", "tags": "11101000101010011001111111101001000111111101001000110011101000000100001011211122222121222121112122121111212211212121222222112212221211111211211211111111111111111111111111111", "positions_angstrom": [[4.438, 1.864, 13.754], [2.253, 7.897, 9.882], [3.969, 8.163, 12.967], [7.817, 4.798, 7.872], [0.131, 4.378, 11.895], [1.522, 1.25, 6.121], [5.402, 3.393, 7.615], [4.64, 0.647, 6.252], [7.314, 1.452, 9.896], [2.52, 8.545, 5.301], [4.311, 4.372, 9.661], [1.077, 5.396, 6.602], [4.639, 0.176, 9.315], [9.558, 6.74, 7.833], [8.636, 4.002, 6.716], [9.893, 0.94, 9.477], [2.471, 8.41, 13.72], [3.071, 0.876, 6.007], [10.462, 2.067, 8.474], [5.525, 9.256, 9.502], [1.509, 7.797, 12.562], [7.483, 6.954, 9.277], [2.875, 1.853, 17.587], [9.727, 5.666, 11.477], [0.987, 1.709, 11.534], [1.097, 8.067, 11.035], [5.587, 2.952, 13.467], [1.106, 8.886, 6.018], [8.756, 6.266, 12.611], [4.436, 5.568, 5.62], [0.708, 10.421, 5.558], [0.631, 3.196, 9.516], [4.964, 9.688, 5.618], [10.241, 6.297, 6.414], [1.336, 2.779, 5.515], [6.775, 9.788, 14.226], [4.575, 6.651, 12.853], [9.172, 0.821, 11.986], [3.972, 4.497, 11.226], [10.458, 0.585, 10.976], [2.36, 7.563, 15.086], [8.971, 5.074, 10.155], [2.011, 4.146, 6.148], [0.538, 9.597, 10.973], [1.316, 8.785, 7.645], [4.153, 4.334, 8.1], [2.558, 3.766, 11.392], [5.995, 3.208, 6.091], [0.04, 7.7, 5.636], [4.352, 5.691, 7.241], [10.498, 6.92, 10.771], [3.685, 4.334, 16.235], [7.597, 3.036, 5.985], [9.241, 5.176, 5.746], [3.084, 10.194, 9.213], [1.06, 3.289, 11.083], [7.61, 6.858, 13.628], [9.753, 3.099, 7.457], [6.181, 6.636, 12.878], [5.626, 4.54, 5.226], [3.855, 8.33, 7.54], [4.02, 8.399, 5.91], [4.667, 7.1, 5.174], [5.421, 1.825, 5.486], [1.115, 1.322, 7.666], [8.115, 9.49, 10.55], [2.792, 3.655, 7.501], [5.012, 0.698, 7.836], [2.661, 8.774, 8.562], [3.067, 4.83, 5.106], [3.995, 6.097, 11.446], [8.626, 5.834, 8.802], [5.658, 1.19, 16.951], [9.553, 0.138, 21.079], [2.58, 1.806, 24.804], [2.453, 6.635, 17.277], [2.668, 6.553, 19.468], [6.056, 8.057, 21.003], [7.83, 8.204, 24.376], [2.578, 5.617, 23.281], [0.829, 8.205, 24.379], [0.83, 2.953, 24.379], [7.83, 6.73, 22.988], [2.443, 8.132, 20.724], [0.829, 9.455, 22.794], [9.69, 5.483, 21.111], [0.83, 1.482, 22.989], [6.08, 7.058, 24.803], [0.83, 4.205, 22.796], [4.236, 4.04, 20.727], [9.577, 9.498, 24.75], [3.87, 5.767, 13.995], [0.947, 0.44, 19.298], [2.3, 9.689, 16.78], [9.578, 1.806, 24.802], [5.878, 5.268, 21.115], [4.33, 8.203, 24.38], [7.828, 1.481, 22.988], [7.27, 2.038, 16.132], [6.079, 5.617, 23.281], [6.095, 0.083, 21.028], [7.836, 7.328, 19.438], [2.631, 5.415, 21.176], [7.759, 2.124, 18.133], [2.579, 7.057, 24.805], [4.914, 2.402, 19.809], [6.078, 0.368, 23.278], [9.579, 7.056, 24.804], [7.676, 8.443, 13.978], [0.811, 8.094, 18.638], [4.327, 4.203, 22.798], [0.687, 4.082, 20.726], [7.829, 9.454, 22.793], [9.503, 1.237, 19.204], [4.327, 9.453, 22.795], [7.326, 8.178, 16.87], [2.577, 9.498, 24.753], [2.578, 0.368, 23.279], [0.83, 6.731, 22.99], [9.579, 0.369, 23.278], [6.079, 1.808, 24.803], [6.078, 4.249, 24.755], [9.795, 8.209, 20.77], [9.852, 2.742, 20.37], [7.829, 2.953, 24.379], [4.329, 1.481, 22.99], [6.5, 10.152, 12.516], [4.329, 6.73, 22.992], [7.827, 4.204, 22.796], [2.576, 4.248, 24.756], [7.833, 9.097, 20.745], [9.58, 5.618, 23.28], [5.934, 6.52, 19.615], [5.228, 9.796, 14.625], [7.589, 0.488, 14.898], [4.359, 9.197, 20.693], [2.855, 1.351, 19.396], [9.579, 4.247, 24.752], [2.428, 9.995, 13.834], [9.765, 6.671, 19.532], [6.08, 9.499, 24.752], [0.889, 9.49, 20.72], [6.122, 1.021, 18.996], [4.329, 2.953, 24.38], [9.91, 0.569, 17.077], [1.342, 8.252, 16.85], [2.417, 2.979, 20.46], [7.265, 8.768, 9.221], [7.824, 9.44, 7.781], [4.355, -0.074, 19.066], [9.138, 2.815, 15.584], [6.744, 5.514, 17.91], [4.374, 7.737, 19.196], [7.739, 6.536, 16.836], [7.755, 6.046, 15.016], [6.853, 2.324, 12.509], [10.582, 2.071, 16.395], [1.466, 1.865, 15.312], [4.205, 0.023, 12.647], [7.418, 0.959, 11.508], [0.922, 5.47, 19.237], [5.163, 6.653, 16.222], [6.314, 3.332, 14.832], [7.862, 10.345, 19.175], [0.287, 2.914, 17.908], [5.044, 3.954, 12.299], [10.467, 8.411, 15.88], [4.206, 5.246, 19.138], [3.65, 5.98, 15.884], [3.59, 0.904, 15.881], [2.689, 0.111, 21.171], [9.392, 6.316, 17.443], [4.863, 0.97, 10.669]]}, "run_times": ["melt and quench of 2 cells with the learned potential PET-MAD, 64 runs (173 atoms): 2,677 to 6,083 s each on 4 vCPUs (AMD EPYC, Intel Xeon).", "r²SCAN relaxation in VASP, 128 runs (173 atoms): 1,698 to 10,120 s each on 16 vCPUs (AMD EPYC, Intel Xeon).", "HSE06 single point in VASP, 4 runs (173 atoms): 1,449 to 2,208 s each on 16 vCPUs (AMD EPYC, Intel Xeon)."]}